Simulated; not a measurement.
{"material": "amorphous SiO₂/largely crystalline HfO₂ with an oxide layer of 50% Nb and 50% Tl", "family": "dipole layers between amorphous silica and largely crystalline hafnia", "design": {"dopant": "Nb", "codopant": "Tl", "share": 50}, "added_cations_1e14_per_cm2": {"Nb": 3.63, "Tl": 3.63}, "method": "Learned potentials made this structure. NEP89 quenched the two films, and PET-MAD relaxed them, and then, with every mass set to 25 u, melted the middle of the stack at 5000 K, held it at 3200 K for 4.5 ps, cooled it to 1400 K in 9 ps and then to 100 K, and relaxed it. r²SCAN at 500 eV (PAW, Γ point, dipole correction) then relaxed it for up to 12 steps, towards 0.12 eV/Å. Atoms tagged 0 stayed where the potentials put them, and those tagged 2 moved as one body. The undoped stacks' and crystalline oxides' values were calculated beforehand in the DFT code, with the same PAW files. A threshold shift is the vacuum step of a blank, which is the same stack with a layer of HfO₂, less this stack's.", "check_against_measurements": "This method missed its check: for six elements, differences between mean shifts were 0.32 V off, where 0.25 was allowed and predicting no change gives 0.44. That supports a large change's direction, and not its size. The other quantities are unchecked. No measured shift was compared for Nb. No measured shift was compared for Tl.", "limits": "There is no silicon channel, gate metal or fixed charge, and the layer was put at the interface by hand. The potentials have no explicit long-range electrostatics. PET-MAD's energies favour large dipoles more than r²SCAN's do, so it probably exaggerates differences between layers. The slab's free faces can set its gap. The melt's height is fixed by an assumed volume for each oxide, which the added thickness mostly repeats.", "note": "This is one small glass. Its step scatters from glass to glass by 0.6 to 1.2 V, depending on the layer, so only the mean of many is a prediction. A state's shares are as the DFT code divides it among the atoms, and another division would give other shares.", "zero_of_the_shifts": "The blank only adds HfO₂ to HfO₂, which should shift nothing, yet its vacuum step lies 0.26 ± 0.05 V from that of the stack with no layer, for an unknown cause. So the zero of these shifts is unsure by about that much, and those from the blank were mostly more negative than the measured ones.", "threshold_shift_of_all_cells_V": {"mean": -0.577, "standard_error": 0.077, "cells": 125, "mean_from_the_stack_with_no_layer": -0.313}, "r2SCAN": {"vacuum_step_hafnia_less_silica_eV": -2.062, "slab_gap_eV": 2.428, "highest_filled_state_shares": {"O": 0.67, "Si": 0.04, "Hf": 0.0, "Tl": 0.29, "Nb": 0.0}, "lowest_empty_state_shares": {"O": 0.34, "Si": 0.01, "Hf": 0.01, "Tl": 0.01, "Nb": 0.63}, "threshold_shift_V": 0.417, "largest_force_left_eV_per_angstrom": 0.088, "dopants": {"Nb": {"effective_coordination_number": 4.42, "oxygen_bond_angstrom": 1.9, "share_of_its_oxygens_on_Si": 0.2, "share_of_its_oxygens_on_Hf": 0.47}, "Tl": {"effective_coordination_number": 2.71, "oxygen_bond_angstrom": 2.51, "share_of_its_oxygens_on_Si": 0.67, "share_of_its_oxygens_on_Hf": 0.08}}, "Si_O_Si_bridges": 45, "oxygens_on_one_Si": 6, "O_O_bonds": 0}, "structure_from_the_learned_potentials": {"cell_angstrom": [10.5, 10.5, 30.0], "elements": "O O O O O O Si Si Si O O O Si O Si Si Si Si O O O O O Si O O O Si O O Si O O O Si O O O Si O O Si O O O O O Si Si O Si O O O O O Si O O Si O Si O Si Si Si O O Si O O O O Hf Hf O Hf Hf O O Hf O O O Hf O O O O O O O Hf O Hf O O O O O Hf Hf O O O Hf Hf Hf O Hf O Hf O O O Hf O Hf O O O O O Hf O O O O O Hf O O Hf O Hf O O O Hf O O Hf Hf O O Tl Nb O Tl O O O O O O O Nb Nb O Tl Tl Nb O O", "tags": "11001100000011010001100001110101101101101100000100001011100001010101011112222112122221212122212121222122211211112112121221211112221211111111221211111111111111111111", "positions_angstrom": [[0.672, 5.214, 12.193], [3.075, 5.435, 10.896], [2.245, 6.961, 6.26], [9.739, 0.756, 5.473], [0.465, 1.038, 11.287], [7.509, 9.957, 10.056], [4.377, 3.445, 7.041], [8.325, 4.834, 6.822], [2.793, 5.748, 7.188], [3.972, 4.904, 6.409], [1.731, 2.239, 9.111], [9.006, 8.667, 5.801], [5.185, 9.705, 14.399], [4.296, 8.793, 13.376], [6.05, 4.673, 9.049], [5.627, 1.182, 12.155], [5.438, 9.182, 6.877], [8.047, 7.608, 6.598], [8.058, 1.578, 7.244], [2.173, 2.866, 11.524], [3.849, 7.9, 10.851], [2.16, 9.079, 8.01], [0.265, 2.458, 7.05], [9.608, 6.411, 8.832], [4.755, 3.789, 8.601], [6.861, 4.082, 10.338], [2.485, 6.996, 12.886], [0.586, 9.937, 11.623], [3.973, 8.956, 6.202], [8.679, 4.246, 12.218], [6.451, 1.424, 7.122], [6.949, 2.131, 11.996], [2.901, 4.359, 13.352], [10.213, 9.863, 7.68], [9.919, 4.728, 11.289], [10.367, 3.464, 10.4], [1.187, 9.284, 5.603], [5.48, 6.057, 9.727], [2.959, 2.763, 12.89], [9.506, 5.06, 7.934], [9.442, 5.985, 10.378], [2.273, 5.509, 12.31], [5.422, 9.258, 8.521], [1.712, 4.614, 7.66], [3.032, 2.526, 6.927], [6.487, 8.022, 6.471], [5.645, 2.652, 6.41], [3.94, 6.512, 9.994], [9.346, 2.083, 6.384], [3.34, 6.514, 8.501], [2.411, 8.58, 6.475], [6.914, 4.845, 7.668], [6.024, 0.225, 13.405], [8.411, 7.38, 8.207], [0.481, 9.292, 10.152], [9.927, 9.494, 12.603], [1.022, 2.335, 10.546], [0.404, 7.352, 8.604], [8.251, 6.157, 5.884], [1.647, 2.975, 7.682], [6.047, 0.08, 6.318], [3.188, 8.354, 12.293], [5.942, 1.275, 8.655], [7.144, 3.744, 11.912], [10.173, 9.781, 6.059], [6.083, 10.391, 9.548], [8.738, 3.546, 5.9], [5.168, 0.316, 10.878], [0.667, 8.96, 8.624], [6.292, 4.386, 13.16], [2.106, 9.546, 12.138], [4.411, 2.172, 12.598], [0.295, 6.606, 18.83], [2.096, 4.446, 22.994], [9.093, 4.44, 23.0], [0.344, 0.304, 22.703], [0.349, 7.029, 24.096], [7.379, 8.075, 20.26], [7.45, 6.591, 18.741], [7.347, 5.555, 22.716], [9.237, 0.194, 18.954], [7.347, 0.306, 22.71], [5.598, 5.886, 24.527], [0.328, 3.026, 22.512], [3.845, 1.776, 24.096], [9.069, 6.919, 20.62], [2.094, 0.636, 24.513], [2.116, 4.156, 20.879], [5.592, 3.074, 24.48], [2.052, 9.451, 20.799], [2.104, 8.329, 24.459], [3.863, 8.278, 22.507], [0.34, 1.778, 24.095], [2.041, 0.64, 16.947], [3.854, 7.031, 24.095], [0.431, 4.108, 18.971], [9.099, 8.326, 24.473], [5.656, 4.171, 20.805], [2.1, 5.889, 24.519], [2.087, 3.076, 24.462], [5.599, 9.691, 22.991], [0.312, 8.058, 20.318], [9.095, 0.631, 24.52], [3.848, 0.306, 22.701], [5.604, 8.328, 24.47], [7.238, 2.681, 20.494], [5.515, 0.245, 19.212], [5.598, 4.44, 23.003], [5.631, 9.381, 20.844], [3.831, 2.839, 20.382], [2.161, 1.652, 20.632], [5.769, 5.231, 18.955], [5.59, 0.631, 24.518], [0.416, 1.384, 18.931], [2.245, 6.93, 20.397], [7.343, 1.777, 24.102], [5.334, 6.922, 20.011], [9.094, 9.69, 22.993], [4.141, 0.167, 15.258], [9.102, 5.884, 24.524], [3.853, 3.027, 22.514], [0.323, 9.399, 18.788], [3.851, 5.553, 22.711], [2.113, 0.278, 19.074], [6.191, 8.961, 15.347], [5.532, 1.544, 20.777], [1.251, 5.822, 15.132], [9.086, 3.074, 24.478], [7.341, 3.024, 22.517], [2.097, 9.695, 22.987], [9.098, 9.413, 20.759], [0.345, 5.552, 22.71], [3.829, 8.196, 20.433], [3.879, 4.365, 18.988], [0.354, 2.747, 20.424], [9.149, 4.154, 20.874], [6.687, 1.808, 18.542], [7.332, 9.601, 18.852], [1.993, 5.383, 19.141], [2.835, 6.168, 17.459], [0.343, 8.277, 22.51], [7.351, 7.031, 24.102], [9.18, 5.385, 19.178], [7.353, 8.275, 22.512], [3.875, 9.45, 18.872], [7.842, 7.571, 16.043], [7.818, 2.959, 17.21], [4.55, 5.608, 15.101], [10.248, 3.857, 14.905], [7.461, 4.051, 19.038], [8.944, 1.605, 20.4], [4.668, 2.753, 15.293], [9.036, 4.363, 17.22], [3.869, 1.481, 18.772], [2.201, 1.884, 14.056], [7.428, 3.025, 15.366], [5.773, 4.14, 15.054], [3.01, 1.593, 15.771], [2.414, 3.457, 16.328], [7.804, 8.315, 11.645], [8.816, 0.472, 14.152], [2.768, 5.271, 15.843], [8.845, 1.39, 17.27], [6.119, 4.542, 16.967]]}, "structure_after_r2SCAN": {"cell_angstrom": [10.5, 10.5, 30.0], "elements": "O O O O O O Si Si Si O O O Si O Si Si Si Si O O O O O Si O O O Si O O Si O O O Si O O O Si O O Si O O O O O Si Si O Si O O O O O Si O O Si O Si O Si Si Si O O Si O O O O Hf Hf O Hf Hf O O Hf O O O Hf O O O O O O O Hf O Hf O O O O O Hf Hf O O O Hf Hf Hf O Hf O Hf O O O Hf O Hf O O O O O Hf O O O O O Hf O O Hf O Hf O O O Hf O O Hf Hf O O Tl Nb O Tl O O O O O O O Nb Nb O Tl Tl Nb O O", "tags": "11001100000011010001100001110101101101101100000100001011100001010101011112222112122221212122212121222122211211112112121221211112221211111111221211111111111111111111", "positions_angstrom": [[0.725, 5.263, 12.184], [3.099, 5.471, 10.868], [2.245, 6.961, 6.26], [9.739, 0.756, 5.473], [0.492, 1.072, 11.311], [7.488, 9.965, 10.085], [4.377, 3.445, 7.041], [8.325, 4.834, 6.822], [2.793, 5.748, 7.188], [3.972, 4.904, 6.409], [1.731, 2.239, 9.111], [9.006, 8.667, 5.801], [5.29, 9.748, 14.343], [4.338, 8.892, 13.33], [6.05, 4.673, 9.049], [5.716, 1.211, 12.113], [5.438, 9.182, 6.877], [8.047, 7.608, 6.598], [8.058, 1.578, 7.244], [2.254, 2.87, 11.5], [3.901, 7.937, 10.82], [2.16, 9.079, 8.01], [0.265, 2.458, 7.05], [9.608, 6.411, 8.832], [4.755, 3.789, 8.601], [6.916, 4.083, 10.295], [2.564, 7.05, 12.864], [0.614, 9.96, 11.613], [3.973, 8.956, 6.202], [8.747, 4.246, 12.205], [6.451, 1.424, 7.122], [7.054, 2.14, 11.947], [2.987, 4.419, 13.3], [10.213, 9.863, 7.68], [9.975, 4.762, 11.285], [10.438, 3.504, 10.403], [1.187, 9.284, 5.603], [5.503, 6.061, 9.728], [3.083, 2.822, 12.84], [9.506, 5.06, 7.934], [9.457, 6.007, 10.384], [2.323, 5.57, 12.284], [5.422, 9.258, 8.521], [1.712, 4.614, 7.66], [3.032, 2.526, 6.927], [6.487, 8.022, 6.471], [5.645, 2.652, 6.41], [3.971, 6.541, 9.974], [9.346, 2.083, 6.384], [3.34, 6.514, 8.501], [2.411, 8.58, 6.475], [6.914, 4.845, 7.668], [6.154, 0.23, 13.33], [8.411, 7.38, 8.207], [0.477, 9.322, 10.145], [9.964, 9.524, 12.607], [1.068, 2.355, 10.556], [0.404, 7.352, 8.604], [8.251, 6.157, 5.884], [1.647, 2.975, 7.682], [6.047, 0.08, 6.318], [3.244, 8.411, 12.255], [5.942, 1.275, 8.655], [7.22, 3.759, 11.857], [10.173, 9.781, 6.059], [6.072, 10.393, 9.542], [8.738, 3.546, 5.9], [5.166, 0.354, 10.867], [0.667, 8.96, 8.624], [6.345, 4.445, 13.05], [2.14, 9.58, 12.095], [4.547, 2.25, 12.573], [0.602, 6.959, 18.719], [2.422, 4.786, 22.857], [9.419, 4.78, 22.863], [0.67, 0.644, 22.565], [0.675, 7.369, 23.958], [7.694, 8.433, 20.107], [7.774, 6.949, 18.592], [7.673, 5.895, 22.578], [9.559, 0.552, 18.831], [7.673, 0.646, 22.572], [5.924, 6.226, 24.389], [0.654, 3.366, 22.374], [4.171, 2.116, 23.958], [9.375, 7.275, 20.487], [2.42, 0.976, 24.375], [2.427, 4.507, 20.74], [5.919, 3.414, 24.342], [2.378, 9.793, 20.684], [2.43, 8.669, 24.321], [4.189, 8.618, 22.37], [0.666, 2.118, 23.957], [2.282, 0.817, 16.896], [4.18, 7.372, 23.958], [0.739, 4.454, 18.826], [9.426, 8.667, 24.335], [5.981, 4.524, 20.664], [2.426, 6.23, 24.381], [2.413, 3.416, 24.324], [5.925, 10.031, 22.854], [0.629, 8.401, 20.189], [9.422, 0.971, 24.383], [4.174, 0.646, 22.563], [5.93, 8.668, 24.333], [7.539, 3.034, 20.359], [5.829, 0.602, 19.077], [5.925, 4.78, 22.866], [5.959, 9.734, 20.711], [4.141, 3.196, 20.237], [2.488, 2.01, 20.514], [6.092, 5.585, 18.804], [5.916, 0.971, 24.381], [0.736, 1.728, 18.828], [2.585, 7.29, 20.224], [7.669, 2.118, 23.965], [5.66, 7.281, 19.859], [9.421, 10.03, 22.856], [4.347, 0.282, 15.22], [9.428, 6.224, 24.387], [4.179, 3.367, 22.377], [0.635, 9.742, 18.682], [4.177, 5.893, 22.573], [2.427, 0.606, 18.988], [6.265, 8.922, 15.257], [5.836, 1.891, 20.647], [1.34, 5.896, 14.99], [9.412, 3.414, 24.341], [7.667, 3.364, 22.38], [2.423, 10.035, 22.85], [9.416, 9.766, 20.628], [0.671, 5.892, 22.572], [4.165, 8.539, 20.302], [4.198, 4.737, 18.861], [0.668, 3.108, 20.289], [9.472, 4.512, 20.738], [6.975, 2.179, 18.416], [7.647, 9.972, 18.719], [2.294, 5.732, 18.993], [2.998, 6.39, 17.23], [0.669, 8.617, 22.372], [7.677, 7.371, 23.964], [9.493, 5.742, 19.038], [7.679, 8.616, 22.375], [4.2, 9.8, 18.754], [8.15, 7.773, 15.797], [8.114, 3.322, 17.08], [4.671, 5.737, 14.927], [10.513, 3.795, 14.793], [7.782, 4.406, 18.9], [9.247, 1.966, 20.264], [4.92, 2.9, 15.337], [9.337, 4.715, 17.07], [4.172, 1.833, 18.616], [2.39, 1.949, 14.035], [7.668, 3.334, 15.255], [5.939, 4.339, 14.966], [3.258, 1.753, 15.728], [2.571, 3.605, 16.221], [7.8, 8.331, 11.648], [8.892, 0.668, 13.954], [2.884, 5.4, 15.675], [9.152, 1.76, 17.16], [6.383, 4.885, 16.834]]}, "run_times": ["melt and quench of 2 cells with the learned potential PET-MAD, 64 runs (164 atoms): 2,164 to 11,485 s each on 4 vCPUs (AMD EPYC, Intel Xeon).", "r²SCAN relaxation, 126 runs (164 atoms): 118 to 1,470 s each on 16 vCPUs (AMD EPYC, Intel Xeon).", "HSE06 single point, 4 runs (164 atoms): 446 to 1,003 s each on 16 vCPUs (AMD EPYC, Intel Xeon)."]}